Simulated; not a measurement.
{"formula": "NiO2", "space_group": "P6_3/mmc", "property": "Bader charges", "method": {"name": "r²SCAN+U+rVV10 (U = 2.4 eV on Ni), with Bader's analysis of the density", "program": "our DFT code", "known_error": "In our tests on over 100 crystals, our DFT code's and VASP's mean charges of an element differed by 0.01 e in the median, and by about 0.3 e at most, in perchlorates, where our DFT code's match a calculation with all the electrons."}, "notes": ["A Bader charge is not an oxidation state: in a salt it's usually smaller, and in an alloy it also counts how the atoms share the space.", "Our own script averages the atoms' charges, and gives any maximum of the density on a bond between two like atoms of a non-metal or metalloid to those atoms.", "The remaining notes are on the crystal's structure and ground state.", "In a compound of low-spin Fe, Co or Ni without moments, the gap in r²SCAN+U+rVV10 can be too wide as well as too narrow."], "caution": "The crystal's structure or ground state is in some doubt; see the notes after the results.", "values": {"mean_charges_e": {"Ni": 1.54, "O": -0.77}, "mean_basin_volumes_Å3": {"Ni": 6.7, "O": 12.6}}, "structure": {"cell": {"a": 2.764, "c": 9.644}, "sites": [["Ni", "2a", 0, 0, 0], ["O", "4f", "1/3", "2/3", 0.0982]], "relaxed_in": "r²SCAN+U+rVV10 (U = 2.4 eV on Ni)", "starting_structure": "a calculated one from the Alexandria database"}, "ground_state": {"method": "r²SCAN+U+rVV10", "program": "our DFT code", "energy_above_hull_meV_per_atom": 174, "magnetic_order": "none"}, "notes_on_the_results": {"notes": ["The remaining notes are on the crystal's structure and ground state.", "Another structure of this formula, one from the Materials Project in space group R-3m, lies 18 meV per atom below the crystal."]}, "run_times": {"this_property": ["Our DFT code, r²SCAN+U+rVV10 single point with Bader charges (6 atoms, 784 k-points): 11 s on 4 vCPUs (Intel Xeon)."]}}